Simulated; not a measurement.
{"material": "amorphous Zr₀.₉Si₀.₁O₂ on monolayer MoS₂", "family": "amorphous insulators on monolayer channels", "design": {"channel": "MoS2", "host": "Zr", "guest": "Si", "share": 0.1, "nitrogen": 0}, "what": "one cell of amorphous Zr₀.₉Si₀.₁O₂", "formula": "Zr30O66Si3", "method": "Quenched from the melt with the learned potential PET-MAD, which also gave the vibrations, and relaxed with its cell in r²SCAN (our DFT code). The gap with vibrations is from one snapshot, so its difference from the gap at rest is noisy. A gap is at Γ. It passes over one filled level for every 20 anions, and up to as many empty ones that are spread over fewer than ten atoms. The optical permittivity is from r²SCAN in VASP.", "check_against_measurements": {"summary": "This method failed its check, against 20 barriers for holes by photoemission on MoS₂ and WS₂ of one or more layers. A change of insulator was 1.31 eV off (root mean square), where 0.5 was allowed and predicting no change gives 1.28. The values were 1.0 eV off, and the worst, one each of TiO₂ and ZnO, 2.5 eV. Three changes of channel on silica were 0.95 eV off, against 0.57. Six conduction edges by internal photoemission were from 0.4 eV too low to 1.4 eV too high. These figures are from before hydrogen was tethered to the anions in the melt. The channel's gap, which the barrier for electrons subtracts, is unchecked, as are the density, the permittivity and the bonds.", "properties": {}}, "caveats": ["By our own rule, a cell is partly crystallised if its cations' strongest Bragg peak is over half a perfect crystal's. Glassy ones have 0.15 to 0.4 of it, and some lie between.", "The hybrid's gaps of these glasses can miss those of real films by about 2 eV either way. Silica's is 9.9 eV against a measured 8.9 (Afanas'ev and Stesmans, 2000)."], "quench_ps": 13.8, "partly_crystallised": false, "density_g_cm3": 4.992, "optical_permittivity_zz": 4.252, "gap_ev": {"r2scan": 4.206, "hse06": 5.305, "dielectric_dependent_pbe0": 5.933, "dielectric_dependent_pbe0_with_vibrations": 5.699}, "cations": {"Si": {"anions_around": 4.0, "median_bond_angstrom": 1.627}, "Zr": {"anions_around": 6.3, "median_bond_angstrom": 2.117}}, "largest_force_left_ev_angstrom": 0.052, "structure_from_learned_potential": {"lattice_angstrom": [[10.893, 0.0, 0.0], [0.0, 10.893, 0.0], [0.0, 0.0, 10.893]], "sites_fractional": [["Si", 0.8951, 0.4843, 0.9735], ["Zr", 0.4442, 0.0549, 0.1787], ["Si", 0.7191, 0.2895, 0.061], ["Zr", 0.3121, 0.0167, 0.4366], ["Zr", 0.159, 0.9025, 0.177], ["O", 0.1449, 0.0837, 0.1444], ["O", 0.3478, 0.1563, 0.3237], ["Zr", 0.6791, 0.2578, 0.6093], ["O", 0.7907, 0.6524, 0.6556], ["O", 0.8257, 0.5936, 0.4167], ["O", 0.6044, 0.7097, 0.9554], ["O", 0.796, 0.5725, 0.0389], ["O", 0.2522, 0.5584, 0.133], ["Zr", 0.6629, 0.6214, 0.5141], ["O", 0.3159, 0.827, 0.7048], ["O", 0.4654, 0.9649, 0.5379], ["O", 0.5248, 0.2237, 0.5127], ["O", 0.1844, 0.4974, 0.3655], ["Zr", 0.2386, 0.1211, 0.9713], ["O", 0.8645, 0.3364, 0.0196], ["O", 0.9815, 0.0138, 0.5293], ["O", 0.0386, 0.5155, 0.6035], ["Zr", 0.9695, 0.2753, 0.8213], ["O", 0.3224, 0.6969, 0.9285], ["Zr", 0.9051, 0.1227, 0.4117], ["O", 0.4641, 0.6868, 0.1692], ["Zr", 0.9753, 0.6557, 0.702], ["Zr", 0.2349, 0.3092, 0.3364], ["O", 0.9415, 0.66, 0.2107], ["O", 0.561, 0.6891, 0.6737], ["O", 0.5658, 0.9418, 0.0934], ["O", 0.0932, 0.8087, 0.018], ["O", 0.3532, 0.9226, 0.2745], ["O", 0.6429, 0.5457, 0.2883], ["O", 0.623, 0.3589, 0.9755], ["Zr", 0.9097, 0.7703, 0.0492], ["Zr", 0.7498, 0.9917, 0.1631], ["O", 0.6004, 0.0554, 0.2915], ["O", 0.8798, 0.7196, 0.866], ["O", 0.0685, 0.2109, 0.9699], ["Zr", 0.4535, 0.8139, 0.0032], ["O", 0.1288, 0.6327, 0.8133], ["O", 0.4738, 0.9147, 0.8538], ["O", 0.3996, 0.18, 0.0494], ["Zr", 0.7499, 0.0625, 0.843], ["Zr", 0.6423, 0.6362, 0.1372], ["Zr", 0.701, 0.7448, 0.7966], ["O", 0.1537, 0.9223, 0.3848], ["Zr", 0.3825, 0.6777, 0.6241], ["O", 0.3082, 0.9437, 0.047], ["O", 0.5346, 0.3683, 0.7031], ["Zr", 0.226, 0.5255, 0.947], ["O", 0.8115, 0.9272, 0.9961], ["O", 0.6528, 0.4314, 0.5084], ["O", 0.191, 0.9993, 0.8389], ["O", 0.1423, 0.3894, 0.8283], ["O", 0.1703, 0.7211, 0.2718], ["Zr", 0.4502, 0.3921, 0.5247], ["Zr", 0.7798, 0.4193, 0.3415], ["O", 0.3445, 0.1755, 0.8148], ["O", 0.4711, 0.6003, 0.4692], ["O", 0.6832, 0.7925, 0.4418], ["O", 0.7154, 0.1427, 0.0257], ["O", 0.7448, 0.785, 0.183], ["O", 0.8074, 0.9594, 0.353], ["Zr", 0.8658, 0.7692, 0.3472], ["Zr", 0.3493, 0.5943, 0.3], ["Zr", 0.1648, 0.3994, 0.6479], ["O", 0.8729, 0.1329, 0.2169], ["O", 0.7193, 0.9115, 0.7455], ["O", 0.3722, 0.4271, 0.9186], ["O", 0.3261, 0.5063, 0.6499], ["O", 0.0583, 0.2332, 0.6674], ["O", 0.9435, 0.4012, 0.2501], ["O", 0.0147, 0.7443, 0.4674], ["O", 0.2445, 0.0475, 0.6056], ["O", 0.9347, 0.0768, 0.811], ["O", 0.8238, 0.2831, 0.4656], ["Zr", 0.0784, 0.5345, 0.2166], ["Zr", 0.4847, 0.2986, 0.865], ["Si", 0.1477, 0.7745, 0.4125], ["Zr", 0.0164, 0.2353, 0.1552], ["O", 0.903, 0.4668, 0.8274], ["O", 0.2765, 0.3081, 0.5233], ["O", 0.4006, 0.418, 0.3333], ["O", 0.0319, 0.5192, 0.0247], ["O", 0.5781, 0.1267, 0.7615], ["O", 0.7853, 0.2435, 0.7699], ["Zr", 0.1892, 0.8087, 0.8468], ["Zr", 0.0665, 0.0284, 0.6821], ["O", 0.0523, 0.8347, 0.7126], ["Zr", 0.6381, 0.9763, 0.4547], ["O", 0.9668, 0.8879, 0.2001], ["Zr", 0.4074, 0.0203, 0.7241], ["O", 0.1647, 0.3464, 0.1687], ["O", 0.2733, 0.7241, 0.4733], ["O", 0.7411, 0.0862, 0.549], ["O", 0.0704, 0.2049, 0.3505], ["O", 0.7027, 0.3198, 0.203]]}, "structure_after_r2scan": {"lattice_angstrom": [[10.887, -0.132, 0.039], [-0.132, 10.897, 0.035], [0.039, 0.035, 10.872]], "sites_fractional": [["Si", 0.8939, 0.4862, 0.9722], ["Zr", 0.4467, 0.0583, 0.1773], ["Si", 0.7188, 0.2882, 0.0602], ["Zr", 0.3173, 0.0205, 0.4378], ["Zr", 0.1605, 0.9044, 0.1796], ["O", 0.1433, 0.0839, 0.1433], ["O", 0.348, 0.1593, 0.3187], ["Zr", 0.6748, 0.255, 0.6096], ["O", 0.792, 0.6489, 0.6577], ["O", 0.8258, 0.5901, 0.4179], ["O", 0.6014, 0.7113, 0.9562], ["O", 0.7943, 0.5724, 0.0362], ["O", 0.2507, 0.5629, 0.133], ["Zr", 0.6646, 0.6167, 0.517], ["O", 0.3189, 0.8271, 0.7045], ["O", 0.4661, 0.9616, 0.5378], ["O", 0.5137, 0.22, 0.5205], ["O", 0.1829, 0.4956, 0.3642], ["Zr", 0.2379, 0.1208, 0.9708], ["O", 0.8644, 0.3373, 0.0187], ["O", 0.9781, 0.0149, 0.5297], ["O", 0.0388, 0.5147, 0.6027], ["Zr", 0.9698, 0.2759, 0.8207], ["O", 0.3212, 0.699, 0.9297], ["Zr", 0.9038, 0.1239, 0.4118], ["O", 0.4653, 0.6889, 0.1722], ["Zr", 0.9764, 0.6538, 0.7002], ["Zr", 0.236, 0.3102, 0.3316], ["O", 0.9399, 0.6597, 0.21], ["O", 0.5623, 0.6861, 0.6765], ["O", 0.5667, 0.9432, 0.0935], ["O", 0.0958, 0.8104, 0.0194], ["O", 0.3551, 0.9253, 0.2755], ["O", 0.645, 0.5428, 0.2855], ["O", 0.6244, 0.3576, 0.9745], ["Zr", 0.9124, 0.7727, 0.0493], ["Zr", 0.7487, 0.9902, 0.1634], ["O", 0.6003, 0.052, 0.2938], ["O", 0.8826, 0.7218, 0.8662], ["O", 0.0679, 0.2094, 0.9686], ["Zr", 0.4531, 0.8154, 0.0052], ["O", 0.1307, 0.6334, 0.811], ["O", 0.4698, 0.9195, 0.857], ["O", 0.4016, 0.1821, 0.0458], ["Zr", 0.7484, 0.0618, 0.8423], ["Zr", 0.6413, 0.6354, 0.1369], ["Zr", 0.7036, 0.7406, 0.7988], ["O", 0.1581, 0.9225, 0.3904], ["Zr", 0.3847, 0.6779, 0.6252], ["O", 0.3104, 0.9476, 0.0499], ["O", 0.5359, 0.3701, 0.7039], ["Zr", 0.2252, 0.527, 0.9473], ["O", 0.814, 0.9276, 0.998], ["O", 0.649, 0.4265, 0.5045], ["O", 0.1892, 0.9996, 0.8393], ["O", 0.1409, 0.3903, 0.8263], ["O", 0.1698, 0.7227, 0.2748], ["Zr", 0.4484, 0.3904, 0.5266], ["Zr", 0.7789, 0.4174, 0.3405], ["O", 0.3448, 0.177, 0.8128], ["O", 0.4729, 0.6017, 0.4706], ["O", 0.6869, 0.7864, 0.4434], ["O", 0.7148, 0.1416, 0.0252], ["O", 0.7454, 0.7844, 0.1842], ["O", 0.8076, 0.9576, 0.3523], ["Zr", 0.8673, 0.7685, 0.3473], ["Zr", 0.3483, 0.5968, 0.302], ["Zr", 0.1641, 0.3998, 0.6447], ["O", 0.8713, 0.1332, 0.2167], ["O", 0.7178, 0.9088, 0.7482], ["O", 0.3716, 0.4305, 0.9198], ["O", 0.3281, 0.5038, 0.6505], ["O", 0.0579, 0.2335, 0.666], ["O", 0.9434, 0.4007, 0.2487], ["O", 0.0147, 0.7428, 0.4702], ["O", 0.2461, 0.0487, 0.6055], ["O", 0.9333, 0.0768, 0.8095], ["O", 0.8226, 0.2827, 0.4656], ["Zr", 0.0767, 0.5369, 0.2169], ["Zr", 0.4816, 0.3024, 0.8675], ["Si", 0.1494, 0.7744, 0.4161], ["Zr", 0.0166, 0.2354, 0.153], ["O", 0.904, 0.4687, 0.8262], ["O", 0.2729, 0.3082, 0.5193], ["O", 0.4, 0.422, 0.3324], ["O", 0.0306, 0.5226, 0.0244], ["O", 0.5796, 0.127, 0.76], ["O", 0.7863, 0.2425, 0.766], ["Zr", 0.1898, 0.8094, 0.8453], ["Zr", 0.0664, 0.0283, 0.6811], ["O", 0.0546, 0.835, 0.7103], ["Zr", 0.6389, 0.9676, 0.4543], ["O", 0.9704, 0.8866, 0.2046], ["Zr", 0.4096, 0.0227, 0.7233], ["O", 0.1655, 0.3486, 0.1643], ["O", 0.2734, 0.7206, 0.4746], ["O", 0.7355, 0.0845, 0.5471], ["O", 0.0692, 0.2062, 0.3481], ["O", 0.7009, 0.3164, 0.2025]]}, "run_times": ["r²SCAN and HSE06 on the channel in our DFT code, 2 runs (3 to 12 atoms): 8 to 30 s each on 16 vCPUs (AMD EPYC, Intel Xeon).", "melt, quench and vibrations of the glass with PET-MAD, 6 runs (99 atoms): 1,009 to 1,249 s each on 4 vCPUs (Intel Xeon).", "r²SCAN relaxation of the glass in our DFT code, 6 runs (99 atoms): 98 to 351 s each on 16 vCPUs (AMD EPYC, Intel Xeon).", "levels of the glass in our DFT code, once with HSE06 and twice with dielectric-dependent PBE0, 6 runs (99 atoms): 183 to 368 s each on 16 vCPUs (AMD EPYC).", "melt and quench of the film with PET-MAD, 16 runs (123 atoms): 1,449 to 3,021 s each on 4 vCPUs (AMD EPYC).", "relaxation of the sheet on the film with PET-MAD and D3, 16 runs (159 atoms): 525 to 698 s each on 4 vCPUs (AMD EPYC).", "r²SCAN+rVV10 relaxation of the stack in our DFT code, 16 runs (159 atoms): 65 to 202 s each on 16 vCPUs (AMD EPYC, Intel Xeon)."]}